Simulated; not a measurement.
{"formula": "MnTiF6", "space_group": "Fm-3m", "property": "refractive index and optical absorption", "method": {"name": "r²SCAN+U by independent particles, moved to HSE06's gap, without excitons, local fields, phonons or spin–orbit coupling", "program": "dft", "known_error": "We have no test on magnets, and in our tests on 54 other crystals with direct gaps over 1.2 eV, it missed the refractive index measured below the gap by 3% on average."}, "notes": ["In a magnet one shift for all transitions is crude, and those within an ion's own shell, which colour many such crystals, are missing.", "The onsets share the error of HSE06's gap. In our tests on 44 magnetic insulators of 3d metals, HSE06 missed the measured gap, mostly an edge of absorption, by 0.7 eV on average, and was usually too wide.", "The remaining notes are on the crystal's structure and ground state.", "In our tests on five chlorides and bromides, the gap in r²SCAN with a U was up to 1.5 eV too narrow. We have tested no fluoride, whose gap may be several eV too narrow.", "r²SCAN+U can choose the wrong magnetic order, or give one to a crystal that really has none."], "caution": "Some of these results are doubtful; see the notes after them.", "values": {"refractive_index_at_long_wavelengths": 1.52, "electronic_permittivity": 2.32, "refractive_index_at_589_nm": 1.55, "abbe_number": 32, "onset_of_direct_absorption_at_1_per_μm_eV": 4.11, "onset_above_band_gap_eV": 0.11, "onset_of_direct_absorption_at_10_per_μm_eV": 5.15, "direct_absorption_at_589_nm_per_μm": 0, "efficiency_of_an_ideal_solar_cell_0.5_μm_thick_by_direct_absorption_percent": 0.0}, "structure": {"cell": {"a": 7.951}, "sites": [["Mn", "4a", 0, 0, 0], ["Ti", "4b", 0.5, 0.5, 0.5], ["F", "24e", 0.2643, 0, 0]], "relaxed_in": "r²SCAN+U (U = 1.7 eV on Mn and 1.4 eV on Ti)", "starting_structure": "a calculated one from the Alexandria database"}, "ground_state": {"method": "r²SCAN+U", "program": "dft", "energy_above_hull_meV_per_atom": 5, "magnetic_order": "antiferromagnetic"}, "notes_on_the_results": {"notes": ["Every transition is moved up by 1.16 eV, which makes the least direct gap 4.02 eV, as in HSE06. The band gap in HSE06 is 4.00 eV, and without phonons nothing is absorbed between the two.", "The transition across r²SCAN+U's least direct gap is forbidden or nearly so: its Kane energy 2|p|²/m is under 0.01 eV. The first transition at that point whose mean Kane energy is 1 eV or more lies 2.22 eV higher.", "The polarisations' onsets lie close together: their spread, from where one reaches 1 per μm to where all do, is 0.03 eV.", "Up to 11 eV, the mean ε₂, smoothed, has peaks of 1.8 at 5.2 eV, 3.3 at 6.5 eV, 5.6 at 7.3 eV and 2.3 at 10.6 eV.", "The order of its spins splits polarisations that the given structure makes alike, so the spread of the onsets is unsure, and the birefringence may owe something to that order.", "The remaining notes are on the crystal's structure and ground state.", "The crystal lies 5 meV per atom above another structure of this formula, one from our own calculations in space group R-3."]}, "run_times": {"this_property": ["HSE06 single point (16 atoms, 32 k-points, spin-polarised): 26 s on 16 vCPUs (AMD EPYC).", "r²SCAN+U single point with independent-particle optics, 2 runs (16 atoms, 256 k-points, spin-polarised): 25 s (1 k-point for the optics, 47 empty bands) and 5.9 min (73 empty bands) on 16 vCPUs (AMD EPYC).", "Together these used 1.8 vCPU-hours."]}}